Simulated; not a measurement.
{"formula": "SrSO4", "space_group": "I4_1/a", "property": "spin–orbit splittings at the band edges", "method": {"name": "r²SCAN with spin–orbit coupling", "program": "dft", "known_error": "In our tests on 11 semiconductors with no atom heavier than tellurium, r²SCAN's split-off energies were typically 5% under the measured ones (in Carrier and Wei, arXiv:cond-mat/0403409), while its gaps are usually too narrow, and its spin splittings have had only one test against measurement (Sakano et al., arXiv:1205.3005)."}, "notes": ["The bands, and so the gap, were made self-consistent with spin–orbit coupling, with no atom moved.", "The crystal has an inversion, which with time reversal keeps every level twofold, so no band's spins are split.", "Coordinates of k are in the reciprocal axes of the conventional cell.", "The remaining notes are on the crystal's structure and ground state.", "The gap in r²SCAN is typically 20 to 30% too narrow, by our tests."], "structure": {"origin_choice": 2, "cell": {"a": 5.018, "c": 12.175}, "sites": [["Sr", "4a", 0, 0.25, 0.125], ["S", "4b", 0, 0.25, 0.625], ["O", "16f", 0.0851, 0.0211, 0.6933]], "relaxed_in": "r²SCAN", "starting_structure": "a calculated one from the Open Quantum Materials Database"}, "values": {"r²SCAN_gap_without_the_coupling_eV": 6.82, "r²SCAN_gap_with_the_coupling_eV": 6.82, "valence_top_at": "near k = (0.28, 0.14, 0.02)", "conduction_bottom_at": "Γ", "valence_spin_splitting_meV": 0, "valence_spin_splitting_coefficient_α_eV_Å": 0, "conduction_spin_splitting_meV": 0, "conduction_spin_splitting_coefficient_α_eV_Å": 0}, "ground_state": {"method": "r²SCAN", "program": "dft", "energy_above_hull_meV_per_atom": 37, "magnetic_order": "none"}, "notes_on_the_results": {"notes": ["Without the coupling, neither edge is a threefold level that lies clear of the other bands, so no split-off energy is given.", "The remaining notes are on the crystal's structure and ground state.", "The crystal lies 37 meV per atom above another structure of this formula, one built by analogy with a form of SrSeO₄, in space group P2_1/c.", "Another structure of this formula, a measured one (COD 9004483) in space group Pnma, lies 34 meV per atom below the crystal."]}, "run_times": {"this_property": ["r²SCAN+SOC single point with band energies (12 atoms, 75 k-points, with a search for the band edges over many further k-points): 11 s on 16 vCPUs (Intel Xeon)."]}}